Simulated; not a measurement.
{"material": "amorphous Y₅₁La₄₀Nb₉ oxide", "family": "amorphous high-κ oxides", "design": {"base": "Y", "second": "La", "second_percent": 40, "third": "Nb", "third_percent": 9, "fourth": null, "fourth_percent": 0, "nitrogen": 0}, "nominal_atomic_percent": {"La": 15.44, "Nb": 3.47, "O": 61.39, "Y": 19.69}, "method": "One cell of this glass, which learned potentials quenched from the melt and DFT then relaxed. One cell's values scatter about the glass's. Springs kept the hot anions from pairing. So fast a quench leaves more disorder than a real glass has, and the composition may really crystallise or unmix. VASP then calculated the cells in r²SCAN+rVV10 at one k-point, without spin. A cell counts as relaxed if no force is over 0.15 eV/Å. A learned potential proposes how the ions follow a strain or a field, and directions in which it slides are pinned. That can leave one cell's modulus a fifth too high. The moduli are Voigt's averages, an upper bound. Neighbours are counted within 1.32 times the cation's usual distance to its three nearest anions, and their means are over the cations. The mean bond length averages each kind of bond's median. The formation energy is from the elements' crystals and molecules, whose runs had their own cutoff and k-meshes, with no correction. The electrons' responses are plain r²SCAN's. The spectrum is of independent electrons on a finer mesh, with the empty bands raised by HSE06's shift. Tauc's line is fitted where α is 30,000 to 200,000 per cm, and no gap is given where it ends well below the cells' lowest transitions. The index is at 633 nm, from ε∞ in a finite field, with that spectrum's dispersion.", "check_against_measurements": {"summary": "Against measurements on dense films and bulk glasses of oxides and oxynitrides, this method's mean error, and its root-mean-square error in a change, were: density 1% low and 5% (45 cases); Young's modulus 18% low and 21% (29 cases); index 1% high and 3% (34 cases); dielectric constant κ 3% low and 37% (76 cases); Tauc gap 13% low and 23% (31 cases, and 1 with no value). Over amorphous materials of all sorts, they were 1% high and 2% for 50 bond lengths, and 1% high and 13% for 53 coordination numbers. No formation energy or thermal conductivity was compared.", "properties": {"density": {"bar": "met", "least_change_taken_as_resolved": "12%"}, "Young's modulus": {"bar": "missed, with an error in a change of 21% (23% among films), against a bar of 11% and 64% for predicting no change", "least_change_taken_as_resolved": "26%"}, "refractive index": {"bar": "missed, with an error in a change of 4.1% among films, against a bar of 3.5% and 19% for predicting no change", "least_change_taken_as_resolved": "7%"}, "dielectric constant κ": {"bar": "missed, with an error in a change of 37% (45% among films), against a bar of 15% and 90% for predicting no change", "least_change_taken_as_resolved": "57%"}, "Tauc gap": {"bar": "missed, with an error in a change of 23%, against a bar of 9% and 39% for predicting no change", "least_change_taken_as_resolved": "26%"}, "mean bond length": {"bar": "missed, with an error in a change of 2.7% among films, against a bar of 2% and 22% for predicting no change", "least_change_taken_as_resolved": "4%"}, "mean coordination number": {"bar": "missed, with an error in a change of 13% (15% among films), against a bar of 10% and 69% for predicting no change", "least_change_taken_as_resolved": "17%"}}}, "known_limit": "In the comparison with measurements, five of nine films with much La or Zr had a calculated κ of 1.6 to 1.8 times the measured one, though two of LaLuO₃ had a third too little. So a rise in κ that comes from adding either may not be real.", "atoms_in_the_cell": {"La": 15, "Nb": 3, "O": 60, "Y": 20}, "density_g_per_cm3": 5.642, "youngs_modulus_gpa": 81.417, "mean_coordination": 6.421, "mean_bond_length_angstrom": 2.351, "formation_energy_ev_per_atom": -3.673, "static_dielectric_constant": 27.323, "refractive_index": 2.056, "tauc_gap_ev": 4.765, "bulk_modulus_gpa": 85.281, "shear_modulus_gpa": 30.36, "electronic_dielectric_constant": 4.093, "hse06_gap_between_levels_at_gamma_ev": 4.854, "failures": [], "structure_from_the_learned_potential": {"cubic_cell_side_angstrom": 11.462, "positions_angstrom": {"La": [[2.28, 1.043, 3.192], [4.417, 1.589, 0.265], [9.942, 6.979, 7.416], [0.249, 3.565, 5.713], [2.484, 7.084, 7.084], [4.356, 9.515, 5.635], [6.075, 1.338, 8.207], [4.05, 3.954, 6.05], [0.561, 9.636, 7.938], [6.234, 1.308, 4.365], [8.981, 9.222, 2.272], [9.794, 1.007, 7.429], [7.852, 4.112, 6.229], [0.14, 4.068, 1.349], [9.36, 9.758, 10.045]], "Nb": [[3.856, 4.665, 1.607], [10.102, 3.485, 9.516], [2.047, 5.906, 3.839]], "O": [[5.398, 3.673, 1.614], [2.141, 0.925, 11.089], [4.603, 6.496, 1.539], [6.083, 6.014, 9.703], [3.712, 5.04, 3.718], [8.138, 2.214, 2.252], [2.194, 10.783, 4.917], [4.389, 9.638, 0.648], [8.415, 7.819, 9.244], [0.387, 4.959, 3.69], [10.072, 5.25, 5.888], [11.263, 2.97, 7.927], [2.376, 2.298, 5.18], [2.604, 3.235, 1.98], [9.825, 5.284, 9.079], [2.389, 7.74, 4.159], [9.76, 8.265, 0.263], [0.717, 7.201, 8.66], [10.98, 7.877, 2.826], [3.434, 4.549, 11.199], [8.644, 2.77, 8.459], [4.772, 7.065, 6.337], [7.542, 10.897, 3.578], [7.83, 0.093, 9.623], [6.395, 0.434, 0.654], [8.506, 8.105, 4.359], [7.094, 9.112, 0.723], [4.591, 0.014, 9.762], [9.701, 10.001, 7.514], [9.21, 3.64, 11.214], [9.975, 2.143, 5.199], [0.247, 8.2, 6.069], [4.846, 0.373, 6.128], [9.679, 5.015, 2.074], [0.105, 1.585, 2.209], [4.509, 0.587, 2.792], [7.613, 6.327, 6.707], [5.836, 3.637, 7.539], [2.915, 9.553, 7.767], [5.079, 8.726, 3.52], [2.011, 5.278, 5.714], [0.854, 0.467, 7.774], [2.439, 7.827, 11.188], [9.525, 11.281, 0.981], [3.274, 2.351, 8.046], [6.575, 9.046, 6.302], [1.416, 9.857, 1.953], [6.008, 3.426, 4.87], [5.866, 2.545, 10.26], [10.583, 1.432, 10.196], [5.226, 8.651, 9.64], [0.557, 3.801, 10.319], [0.298, 9.851, 10.436], [10.23, 10.549, 4.155], [7.711, 0.699, 6.321], [7.47, 6.099, 0.835], [7.72, 5.423, 4.053], [2.051, 6.085, 1.915], [11.41, 6.089, 0.057], [3.115, 5.392, 8.455]], "Y": [[1.703, 5.85, 10.168], [6.25, 10.376, 10.545], [3.267, 9.639, 10.113], [1.452, 2.049, 9.299], [8.365, 10.061, 5.585], [9.216, 6.214, 11.078], [0.408, 8.128, 0.711], [6.373, 7.47, 8.101], [8.268, 1.489, 0.061], [2.732, 0.703, 6.645], [3.309, 8.262, 1.959], [9.854, 6.216, 3.855], [9.697, 1.05, 3.269], [7.569, 4.367, 2.161], [0.599, 9.323, 4.158], [0.235, 0.17, 0.381], [5.915, 7.277, 0.011], [5.844, 10.354, 2.196], [6.577, 7.155, 4.819], [4.874, 4.337, 9.41]]}}, "structure_relaxed_by_dft": {"cubic_cell_side_angstrom": 11.45, "positions_angstrom": {"La": [[2.267, 1.03, 3.183], [4.406, 1.593, 0.263], [9.919, 6.975, 7.426], [0.252, 3.564, 5.699], [2.483, 7.064, 7.074], [4.368, 9.515, 5.612], [6.069, 1.341, 8.181], [4.045, 3.937, 6.072], [0.565, 9.622, 7.926], [6.242, 1.332, 4.329], [8.979, 9.218, 2.264], [9.793, 1.012, 7.417], [7.869, 4.096, 6.237], [0.148, 4.056, 1.348], [9.336, 9.75, 10.038]], "Nb": [[3.848, 4.653, 1.616], [10.102, 3.474, 9.511], [2.049, 5.89, 3.835]], "O": [[5.393, 3.656, 1.628], [2.133, 0.93, 11.076], [4.602, 6.48, 1.543], [6.075, 6.014, 9.697], [3.712, 5.021, 3.718], [8.108, 2.218, 2.264], [2.195, 10.758, 4.919], [4.372, 9.636, 0.644], [8.362, 7.839, 9.232], [0.383, 4.933, 3.678], [10.076, 5.262, 5.894], [11.264, 2.979, 7.92], [2.364, 2.286, 5.179], [2.602, 3.208, 1.967], [9.825, 5.285, 9.096], [2.388, 7.729, 4.154], [9.751, 8.248, 0.261], [0.738, 7.203, 8.664], [10.977, 7.878, 2.812], [3.446, 4.524, 11.182], [8.639, 2.767, 8.45], [4.764, 7.042, 6.321], [7.531, 10.878, 3.572], [7.807, 0.093, 9.611], [6.375, 0.416, 0.653], [8.499, 8.094, 4.354], [7.084, 9.104, 0.717], [4.573, 0.013, 9.742], [9.698, 10.01, 7.507], [9.203, 3.627, 11.213], [9.937, 2.174, 5.184], [0.224, 8.183, 6.058], [4.847, 0.389, 6.114], [9.662, 5.064, 2.034], [0.091, 1.594, 2.197], [4.496, 0.58, 2.792], [7.607, 6.327, 6.7], [5.857, 3.641, 7.55], [2.905, 9.552, 7.727], [5.071, 8.705, 3.506], [2.004, 5.263, 5.708], [0.856, 0.469, 7.773], [2.456, 7.809, 11.189], [9.502, 11.278, 0.974], [3.301, 2.339, 8.043], [6.571, 9.034, 6.294], [1.411, 9.858, 1.959], [6.009, 3.439, 4.884], [5.917, 2.538, 10.274], [10.581, 1.431, 10.164], [5.184, 8.638, 9.624], [0.566, 3.797, 10.321], [0.322, 9.845, 10.421], [10.223, 10.555, 4.158], [7.705, 0.709, 6.295], [7.435, 6.093, 0.842], [7.731, 5.414, 4.054], [2.056, 6.05, 1.909], [11.421, 6.088, 0.058], [3.138, 5.368, 8.44]], "Y": [[1.718, 5.84, 10.162], [6.222, 10.353, 10.523], [3.236, 9.645, 10.113], [1.465, 2.058, 9.287], [8.357, 10.046, 5.576], [9.213, 6.178, 11.111], [0.416, 8.131, 0.693], [6.346, 7.461, 8.089], [8.203, 1.509, 0.039], [2.732, 0.683, 6.643], [3.297, 8.241, 1.964], [9.849, 6.221, 3.855], [9.678, 1.058, 3.259], [7.552, 4.374, 2.164], [0.596, 9.311, 4.16], [0.224, 0.184, 0.366], [5.895, 7.273, 0.004], [5.825, 10.337, 2.185], [6.563, 7.127, 4.816], [4.898, 4.324, 9.418]]}}, "run_times": ["melt and quench on the learned potential PET-MAD-S 1.6 (with VASP's single points, to correct its pressure), 6 runs (98 to 99 atoms): 4,342 to 7,647 s each on 4 vCPUs (AMD EPYC, Intel Xeon).", "r²SCAN+rVV10 relaxation in VASP, 6 runs (98 to 99 atoms): 472 to 1,072 s each on 16 vCPUs (AMD EPYC).", "r²SCAN response to a field in VASP, 4 runs (98 to 99 atoms): 4,405 to 5,550 s each on 16 vCPUs (AMD EPYC).", "r²SCAN response to a field in VASP (again, by damped steps, as the Born charges had missed their sum rule) (99 atoms): 5,029 s on 16 vCPUs (AMD EPYC).", "r²SCAN+rVV10 force constants in VASP, 4 runs (98 to 99 atoms): 792 to 1,850 s each on 16 vCPUs (AMD EPYC).", "r²SCAN+rVV10 elastic constants in VASP, 6 runs (98 to 99 atoms): 1,359 to 2,633 s each on 16 vCPUs (AMD EPYC, Intel Xeon).", "HSE06 levels in VASP, 4 runs (98 to 99 atoms): 451 to 754 s each on 16 vCPUs (AMD EPYC, Intel Xeon).", "r²SCAN optical spectrum in VASP, 4 runs (98 to 99 atoms): 1,222 to 1,973 s each on 16 vCPUs (AMD EPYC, Intel Xeon)."]}